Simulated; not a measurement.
{"formula": "Te", "space_group": "P3_121", "property": "effective masses", "method": {"name": "r²SCAN+rVV10 without spin–orbit coupling or phonons, as the bare bands' conductivity masses, averaged over each edge's carriers at 300 K", "program": "The DFT code and BoltzTraP2 26.3.1"}, "notes": ["A carrier's mass is the harmonic mean over directions.", "The distance to the next band is the least at one k-point, among the states within 0.1 eV of the edge.", "Spin–orbit coupling on its heavy atoms can change the masses markedly.", "Coordinates of k are in the reciprocal axes of the conventional cell.", "The remaining notes are on the crystal's structure and ground state.", "The ground state's two gaps alone don't show whether spin–orbit coupling has inverted the bands.", "With spin–orbit coupling a gap in r²SCAN+rVV10 is usually too narrow, unless the bands are inverted, so it needn't be nearer the real one than the gap without."], "caution": "Some of these results are doubtful; see the notes after them.", "structure": {"cell": {"a": 4.466, "c": 5.949}, "sites": [["Te", "3a", 0.2649, 0, "1/3"]], "relaxed_in": "r²SCAN+rVV10", "starting_structure": "a measured one from the Crystallography Open Database"}, "values": {"electron_mass_mₑ": 0.087, "electron_masses_by_direction_mₑ": {"in the ab plane": 0.087, "along c": 0.086}, "electron_density_of_states_mass_mₑ": 0.12, "effective_density_of_conduction_states_at_300_K_per_cm3": 1e+18, "conduction_bottom_at": "H", "distance_to_the_next_conduction_band_eV": 1.1, "hole_mass_mₑ": 0.19, "hole_masses_by_direction_mₑ": {"in the ab plane": 0.22, "along c": 0.15}, "hole_density_of_states_mass_mₑ": 0.86, "effective_density_of_valence_states_at_300_K_per_cm3": 2e+19, "valence_top_at": "near k = (0.33, 0.33, 0.47)", "distance_to_the_next_valence_band_eV": 0.0}, "measured": ["The measured electron mass is 0.07 mₑ, along c, the longitudinal mass (quoted by Alfieri and Jariwala, Advanced Science, 2026).", "The measured electron mass is 0.104 mₑ, in the basal plane, the transverse mass (quoted by Alfieri and Jariwala, Advanced Science, 2026).", "The measured hole mass is 0.22 mₑ, along c, for the upper valence band, H4 (quoted by Alfieri and Jariwala, Advanced Science, 2026).", "The measured hole mass is 0.115 mₑ, in the basal plane, the transverse mass, at liquid-helium temperature, by interband magneto-absorption, on a single crystal (Rigaux and Drilhon, Journal of the Physical Society of Japan, 1966).", "Measured: electron mass 0.08 m_e (density-of-states).", "Measured: electron mass 0.167 m_e (single crystal, in the basal plane, 300 K, at photon energy 44.3 meV, nonparabolic band, cyclotron resonance).", "Measured: electron mass 0.07 m_e (along c).", "Measured: electron mass 0.08 m_e.", "Measured: electron mass 0.186 m_e (single crystal, in the basal plane, at photon energy 73.4 meV, nonparabolic band, cyclotron resonance).", "Measured: electron mass 0.079 m_e (single crystal, along c, 300 K, at photon energy 44.3 meV, nonparabolic band, cyclotron resonance).", "Measured: electron mass 0.104 m_e (in the basal plane, interband magnetoabsorption).", "Measured: hole mass 0.19 m_e.", "Measured: hole mass 0.108 m_e (in the basal plane).", "Measured: hole mass 0.26 m_e (along c).", "Measured: hole mass 0.19 m_e (density-of-states).", "Measured: hole mass 0.109 m_e (single crystal, in the basal plane, low temperature, small systematic error from permittivity used, cyclotron resonance).", "Measured: hole mass 0.264 m_e (single crystal, along c, low temperature, small systematic error from permittivity used, cyclotron resonance).", "Measured: hole mass 0.114 m_e (trigonal, in the basal plane)."], "ground_state": {"method": "r²SCAN+rVV10", "program": "dft", "energy_above_hull_meV_per_atom": 0, "magnetic_order": "none"}, "notes_on_the_results": {"notes": ["Spin–orbit coupling may invert these bands, which would make these masses false.", "The remaining notes are on the crystal's structure and ground state.", "Learned potentials relaxed some other structures of this formula and put them higher, and DFT didn't calculate them, so one may still be lower.", "In r²SCAN+rVV10, a gap as narrow as this crystal's is often half the real one, or less."], "on_the_method": {"known_error": "Spin–orbit coupling takes much of this crystal's gap, so these masses can be far off, which our tests don't cover."}}, "run_times": {"this_property": ["r²SCAN+rVV10 single point with band energies, 7 runs (3 atoms, 288 k-points): from 6 s (bands at 1 k-point) to 20 s (bands at 261 k-points) on 4 vCPUs, summing to 1.8 min.", "BoltzTraP2, band interpolation and Boltzmann transport (3 atoms, 5 bands, 765 irreducible k-points): 33 s on 4 vCPUs (Intel Xeon).", "Together these used 9.3 vCPU-minutes."]}}